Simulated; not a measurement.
{"formula": "SrZrSi2O7", "space_group": "P2_1/c", "property": "Bader charges", "method": {"name": "r²SCAN, with Bader's analysis of the density", "program": "our DFT code", "known_error": "In our tests on over 100 crystals, our DFT code's and VASP's mean charges of an element differed by 0.01 e in the median, and by about 0.3 e at most, in perchlorates, where our DFT code's match a calculation with all the electrons."}, "notes": ["Sites are numbered by element in the order of the structure's list, and are given only where an element's atoms differ by 0.05 e or more.", "A Bader charge is not an oxidation state: in a salt it's usually smaller, and in an alloy it also counts how the atoms share the space.", "Our own script averages the atoms' charges, and gives any maximum of the density on a bond between two like atoms of a non-metal or metalloid to those atoms.", "The remaining notes are on the crystal's structure and ground state.", "The gap in r²SCAN is typically 20 to 30% too narrow, by our tests."], "values": {"mean_charges_e": {"Sr": 1.69, "Zr": 2.77, "Si": 3.32, "O": -1.59}, "charges_of_unlike_sites_e": {"O1": -1.56, "O2": -1.6, "O3": -1.58, "O4": -1.57, "O5": -1.54, "O6": -1.7, "O7": -1.57}, "mean_basin_volumes_Å3": {"Sr": 17.7, "Zr": 10.0, "Si": 2.8, "O": 16.3}}, "structure": {"cell": {"a": 7.782, "b": 8.085, "c": 10.087, "beta": 111.87}, "sites": [["Sr", "4e", 0.2168, 0.0181, 0.2052], ["Zr", "4e", 0.2437, 0.0112, 0.7543], ["Si", "4e", 0.1754, 0.7139, 0.9599], ["Si", "4e", 0.4353, 0.2477, 0.5421], ["O", "4e", 0.0251, 0.5921, 0.8498], ["O", "4e", 0.1317, 0.5944, 0.406], ["O", "4e", 0.196, 0.7053, 0.1251], ["O", "4e", 0.3103, 0.2301, 0.8752], ["O", "4e", 0.3285, 0.1345, 0.6176], ["O", "4e", 0.3678, 0.6553, 0.9384], ["O", "4e", 0.4884, 0.079, 0.1296]], "relaxed_in": "r²SCAN", "starting_structure": "a measured one from the Crystallography Open Database"}, "ground_state": {"method": "r²SCAN", "program": "our DFT code", "energy_above_hull_meV_per_atom": 9, "magnetic_order": "none"}, "run_times": {"this_property": ["Our DFT code, r²SCAN single point with Bader charges (44 atoms, 72 k-points): 37 s on 16 vCPUs (AMD EPYC)."]}}